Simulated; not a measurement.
{"formula": "BaSn2O3", "space_group": "C2/c", "property": "point defect", "of": {"defect": "N on O's site", "site": ["O", "4e", 0, 0.6283, 0.25]}, "method": {"name": "HSE06 supercell at one k-point, with the atoms held where r²SCAN left them after a search in PBEsol, and corrected for its size", "program": "VASP 6.6.1, with our DFT code for the band gap and the permittivities, and pydefect 0.10.1 for the correction"}, "notes": ["Only the nearest neighbours are listed, so longer bonds may be left out.", "The remaining notes are on the crystal's structure and ground state.", "The gap in r²SCAN is typically 20 to 30% too narrow, by our tests."], "caution": "Some of these results are doubtful; see the notes after them.", "structure": {"cell": {"a": 5.69, "b": 10.822, "c": 8.15, "beta": 90.79}, "sites": [["Ba", "4e", 0, 0.0126, 0.25], ["Sn", "8f", 0.0063, 0.3238, 0.5065], ["O", "4e", 0, 0.6283, 0.25], ["O", "8f", 0.1341, 0.1419, 0.5191]], "relaxed_in": "r²SCAN", "starting_structure": "a calculated one from the Open Quantum Materials Database"}, "values": {"host_band_gap_eV": 1.73, "stable_charges": [0, -1], "transition_levels": [{"charges": "0/-1", "above_valence_band_eV": null, "below_conduction_band_eV": null}]}, "ground_state": {"method": "r²SCAN", "program": "our DFT code", "energy_above_hull_meV_per_atom": 83, "magnetic_order": "none"}, "notes_on_the_results": {"notes": ["Charges from +1 to −1 were calculated, in a supercell of 48 atoms whose images lie 10.2 Å apart. There, at one mean-value k-point, away from Γ, VASP relaxed ten defect structures with PBEsol, and then, with r²SCAN, the best at each charge that the defect held. A relaxation stops, often at its first step in the second functional, once it is predicted to gain under 4 meV more in the first or 8 meV in the second, and that gain is counted. One that runs out of steps may have up to 50 meV left. The size correction (after Kumagai and Oba) uses a static permittivity of 11 to 32 by axis. Of three sites it is on the one that is lowest at a charge of −1, by 0.24 and 0.24 eV in PBEsol. Its other charges were started only there, and on another site its levels may differ.", "VASP then ran HSE06 on two of the defect's structures and on the perfect cell, with the atoms held. Those are the states that were stable in r²SCAN or might become so, and the hybrid hasn't tested any other charge. The valence-band top is the perfect cell's highest level, moved by r²SCAN's step from its k-point to the true top, and the gap of 1.7 eV is HSE06's by our DFT code. These values leave out spin–orbit coupling, which hardly changes the ground state's gap.", "A carrier that is widely spread in r²SCAN isn't shown to be localised in the hybrid. In so small a cell its exchange with itself and the size correction then make its level too deep, so that isn't settled. In our tests such acceptors came out 0.15 to 0.35 eV deeper than measured.", "As the Fermi level rises through the gap, the defect's charge goes from 0 to −1. (0/−1) isn't settled, and came out 0.50 eV above the valence-band top and 1.23 eV below the conduction-band bottom. No positive state was found to be stable in the gap.", "Counting from the valence-band top, the study from r²SCAN's energies, in the same gap, has (0/−1) not settled.", "At a charge of −1, it has 2 Sn at 2.05 Å and 2 Ba at 2.93 Å, where O had 2 Sn at 2.05 Å and 2 Ba at 3.11 Å. At a charge of 0, with one unpaired electron and 50% of the atoms' spin on one N and two Sn, it has 2 Sn at 2.04 Å and 1 Ba at 2.97 Å, where O had 2 Sn at 2.05 Å and 1 Ba at 3.11 Å.", "At a charge of 0 the structure wasn't relaxed in the hybrid, and may spread the hole too far in so polar a crystal, so its level may be deeper.", "The remaining notes are on the crystal's structure and ground state.", "The crystal's relaxation began in space group P-1 with 12 atoms in the primitive cell, and ended within 0.03 Å of the higher symmetry of space group C2/c."], "on_the_method": {"known_error": "Only two deep acceptors' levels were checked, which were 0.06 and 0.13 eV deeper than measured."}}, "run_times": {"this_property": ["Our DFT code, r²SCAN single point (12 atoms, 48 k-points): 12 s on 4 vCPUs (AMD EPYC).", "Our DFT code, r²SCAN single point (12 atoms, 168 k-points): 12 s on 16 vCPUs (AMD EPYC).", "Our DFT code, HSE06 single point with band energies (12 atoms, 75 k-points, bands at 6 k-points): 6.8 min on 16 vCPUs (AMD EPYC).", "Our DFT code, r²SCAN single point with band energies (12 atoms, 80 k-points, bands at 4 k-points): 19 s on 4 vCPUs (AMD EPYC).", "Our DFT code, r²SCAN DFPT Γ-point phonons, permittivity and Born charges with their ground state (12 atoms, 75 k-points, further k-points of its own for the field's response): 69 s on 16 vCPUs (AMD EPYC).", "Our DFT code, r²SCAN DFPT Γ-point phonons with their ground state (12 atoms, 252 k-points): 1.8 min on 16 vCPUs (AMD EPYC).", "pydefect, finite-size charge corrections, 15 runs: 2 to 3 s each on 4 vCPUs (AMD EPYC), summing to 32 s.", "Its runs, timed or not, include those on the perfect crystal, and the semilocal search for the defect's structures."]}}